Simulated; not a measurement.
{"subject": "A step of wet etching: the Si–C bond of Si(OH)₂F–CH₃, attacked in water by water, with 3 further water molecules", "context": "The cluster is a free molecule that stands for one site of a low-k organosilicate, with no lattice to hold it. The etchant is met in rinses and every aqueous bath. Clusters and etchants are crossed systematically, so this needn't be a workable etch, and one step's rate isn't a film's etch rate.", "cluster_smiles": "O[Si:1](O)(F)[CH3:2]", "etchant_smiles": "[OH2:3]", "numbered_atoms": "1 is the centre, 2 leaves it, and 3 or an atom like it attacks. Protons on N, O, S and halogens are free to move, so the names are of the starting forms.", "total_charge": 0, "method": {"search": "A learned potential (OrbMol-v2), with a correction for the solvent that we fitted to DFT, searched at random for the complexes, intermediates and saddles, with protons passing directly or by way of the other molecules. It kept only paths on which the named etchant breaks the named bond, though a water may bind the centre too, and which leave the cluster's other bonds whole. So an attack by another of the molecules, on another bond or on a capping group may be faster. Most of that search ran on a quicker network that we taught to copy the potential, which then refined the lowest. All structures are closed shells, so no path by way of radicals, or of the solid's own electrons and holes, was searched.", "structures_and_vibrations": "B3LYP-D4 in PySCF, in a C-PCM continuum of water with SMD's radii (but at least 2 Å for metals), then converged the lowest candidates, followed each saddle downhill to both its ends by relaxations in short steps, and gave the vibrations, by differences of its forces. Its basis is def2-SVP on H to F, and def2-TZVP on heavier atoms without the main groups' f functions, with diffuse functions on N, chalcogens and halogens. Every structure, vibration and energy here is from DFT or beyond. ", "energies": "Final energies are single points by PySCF, in the def2-TZVPD basis with density fitting, in SMD's continuum of water at 25 °C, with SMD18's radii for Br and I and at least 2 Å for each metal. Elements past Kr have def2's scalar-relativistic core potentials, and there is no other relativity, no spin–orbit coupling and no counterpoise correction. The second continuum is C-PCM, with 1.2 times the van der Waals radii (1.32 Å for H, and at least 2.4 Å for metals) and no surface tensions. The values in a vacuum are on the same structures. There most ions with two or more negative charges don't bind their last electrons, which only the basis holds in. CCSD(T) is a composite estimate of its basis limit in a vacuum, with ωB97M-V's solvation energy added: Hartree–Fock in quadruple zeta, MP2's correlation extrapolated from triple and quadruple zeta (both by PySCF), and Psi4's DLPNO-CCSD(T) less its local MP2 in triple zeta, with its normal cut-offs, but for a tight one on pairs and looser ones on triples. The bases are jun-cc-pV(n+d)Z for H, B to F and Al to Cl, cc-pwCVnZ for the d block, and aug-cc-pwCVnZ less its highest diffuse shell for the heavier p block, with core potentials from Cu on. The d block's outer cores and the heavier p block's d shells are correlated, and other cores are frozen. On 14 small reactions of ours, the local approximation was 0.014 eV (0.6% of their mean size) from canonical CCSD(T) on average, and at most 0.04 eV (3%), and bound every complex a little too weakly.", "charges_and_bond_orders": "Charges, Wiberg's bond orders (both in intrinsic atomic orbitals) and frontier levels are ωB97M-V's in SMD. Atoms are numbered by their lines in that point's own structure, and angles are in degrees.", "free_energies": "A free energy adds to each method's energy the zero-point and thermal terms of a rigid rotor and harmonic oscillator, with Grimme's free-rotor entropy for soft modes, at 1 mol/L. Each state is the lowest arrangement that was found for it, with no symmetry number or entropy of conformers, so values are for one bond. Changes of conformer and of hydrogen bonds, the moves of protons away from an intermediate's centre or within the reactants' and products' complexes, and a metal's uptake of water are all taken to be fast.", "barriers_and_rates": "The barrier is the largest rise in free energy along the path, from the separate reactants, their complex, or any intermediate that is reached before that rise's top. B3LYP-D4, with estimated thermal terms, judges which minima off the path are so reached. But where such a minimum seemed deep enough to raise the barrier, and its way in lay within about 30 kJ/mol of that top, ωB97M-V at 25 °C settles it for all methods. Every method's barrier is along the path that is lowest by ωB97M-V, which needn't be its own lowest. Rates are Eyring's, with no tunnelling or recrossing. The continuum is that of pure water at 25 °C at every temperature, which is a rough stand-in for a hot or concentrated bath, and its own entropy is counted in the energy. Bringing molecules together costs a gas's entropy here, so a barrier from the separate reactants probably grows too fast with temperature, by roughly 15 kJ/mol in 100 K, and these rates give no reliable activation energy."}, "known_errors": "These calculations missed their check against measurements, in every method. On 31 measured rates of molecules in water, ωB97M-V's barriers are 13 kJ/mol (17%) off on average, which is over a hundredfold in rate. It orders 49 of 53 clearly different pairs of molecules' rates rightly, but its differences are about as far off as the measured ones are large. Against 19 etch rates of Si, Ge and their compounds, each taken as one site's barrier, it's 27 kJ/mol (30%) off, and orders only 16 of 21 clear pairs rightly, so it doesn't predict selectivities. Its 22 activation energies are 30 kJ/mol (51%) too low on average. No molecule tested an oxidation, fluoride's attack on Si, or any bond of Si or Ge but Si–O, and nothing tested HfO₂, ZrO₂, a low-k film or any III–V compound but AlN. In our own tests, three new searches in place of the one, with an earlier and less thorough way of following them up, moved 102 barriers by 4 kJ/mol (6%) on average, 13 of them by over 10, and by at most 26. Converging and vibrating the structures again in a triple-zeta basis on every atom moved 21 smaller cases' barriers by 1.2 kJ/mol (1.4%) on average, and by at most 4. The forces leave out the grid's response. Adding it, on a finer grid, moved 34 structures' free energies by 0.3 kJ/mol on average (0.4% of a typical barrier), and by at most 3.", "separate_reactants": {"about": "The zero of every level is the cluster alone at 1 mol/L, and the etchant together with its waters at 13.8 mol/L, which is pure water's 55.3 shared among such clusters, each in the continuum.", "cluster": {"centre": "Si2", "centre's_charge": 1.91, "centre's_neighbours": [{"atoms": "Si2–C1", "group": "CH₃, which leaves", "length_ang": 1.829, "bond_order": 0.83, "charge": -0.95}, {"atoms": "Si2–O3", "group": "OH", "length_ang": 1.637, "bond_order": 0.77, "charge": -0.91, "hydrogen_bonds_accepted": 0, "angle_from_the_leaving_atom": 110}, {"atoms": "Si2–O4", "group": "OH", "length_ang": 1.637, "bond_order": 0.77, "charge": -0.91, "hydrogen_bonds_accepted": 0, "angle_from_the_leaving_atom": 110}, {"atoms": "Si2–F5", "group": "F", "length_ang": 1.627, "bond_order": 0.61, "charge": -0.6, "hydrogen_bonds_accepted": 0, "angle_from_the_leaving_atom": 110}], "highest_filled_eV": -11.756, "lowest_empty_eV": 0.713}, "etchant_with_its_waters": {"molecules": "4 H₂O", "highest_filled_eV": -11.552}}, "mechanism": "direct: no adduct of the new group was found to lie on the path", "lowest_path_found": [{"point": "the reactants' complex", "molecules": "SiCH₅O₂F + 4 H₂O", "free_energy_at_25_C_kJ_per_mol": {"ωB97M-V": 8.8, "PBE0-D3(BJ)": 3.7, "r²SCAN-D4": 2.3, "LC-ωPBE-D3(BJ)": 9.9, "CCSD(T)": 10.3, "ωB97M-V in C-PCM": 6.8}, "energy_without_thermal_terms_by_ωB97M-V_kJ_per_mol": -37.9, "centre": "Si2", "centre's_charge": 1.89, "centre's_neighbours": [{"atoms": "Si2–C5", "group": "CH₃, which leaves", "length_ang": 1.836, "bond_order": 0.81, "charge": -0.95}, {"atoms": "Si2–O1", "group": "OH", "length_ang": 1.639, "bond_order": 0.76, "charge": -0.92, "hydrogen_bonds_accepted": 1, "angle_from_the_leaving_atom": 115}, {"atoms": "Si2–O3", "group": "OH", "length_ang": 1.63, "bond_order": 0.8, "charge": -0.93, "hydrogen_bonds_accepted": 0, "angle_from_the_leaving_atom": 110}, {"atoms": "Si2–F4", "group": "F", "length_ang": 1.627, "bond_order": 0.61, "charge": -0.6, "hydrogen_bonds_accepted": 0, "angle_from_the_leaving_atom": 109}]}, {"point": "saddle 1", "what": "Between the two ends of its descents, Si2–O6 forms, Si2–C5 breaks, H18 moves from O7 to C5, H21 moves from O6 to O9 and H22 moves from O9 to O7.", "unstable_mode_per_cm": "1277i", "that_mode_mostly_changes": ["O7–H18", "C5–H18"], "free_energy_at_25_C_kJ_per_mol": {"ωB97M-V": 185.7, "PBE0-D3(BJ)": 178.1, "r²SCAN-D4": 163.1, "LC-ωPBE-D3(BJ)": 184.3, "CCSD(T)": 197.8, "ωB97M-V in C-PCM": 190.6}, "energy_without_thermal_terms_by_ωB97M-V_kJ_per_mol": 131.1, "centre": "Si2", "centre's_charge": 1.89, "centre's_neighbours": [{"atoms": "Si2–C5", "group": "CH₄, which leaves", "length_ang": 2.072, "bond_order": 0.43, "charge": -0.89}, {"atoms": "Si2–O1", "group": "OH", "length_ang": 1.671, "bond_order": 0.72, "charge": -0.92, "hydrogen_bonds_accepted": 0, "angle_from_the_leaving_atom": 113}, {"atoms": "Si2–O3", "group": "OH", "length_ang": 1.681, "bond_order": 0.69, "charge": -0.87, "hydrogen_bonds_accepted": 1, "angle_from_the_leaving_atom": 127}, {"atoms": "Si2–F4", "group": "F", "length_ang": 1.701, "bond_order": 0.51, "charge": -0.64, "hydrogen_bonds_accepted": 0, "angle_from_the_leaving_atom": 84}, {"atoms": "Si2–O6", "group": "OH", "length_ang": 1.729, "bond_order": 0.59, "charge": -0.91, "hydrogen_bonds_accepted": 1, "angle_from_the_leaving_atom": 89}], "other_changing_bonds": [{"atoms": "C5–H18", "length_ang": 1.338, "bond_order": 0.45}, {"atoms": "O7–H18", "length_ang": 1.314, "bond_order": 0.34}]}, {"point": "the products' complex", "molecules": "SiH₃O₃F + CH₄ + 3 H₂O", "free_energy_at_25_C_kJ_per_mol": {"ωB97M-V": -75.0, "PBE0-D3(BJ)": -71.6, "r²SCAN-D4": -82.2, "LC-ωPBE-D3(BJ)": -69.2, "CCSD(T)": -77.8, "ωB97M-V in C-PCM": -73.6}, "energy_without_thermal_terms_by_ωB97M-V_kJ_per_mol": -116.7, "centre": "Si2", "centre's_charge": 2.0, "centre's_neighbours": [{"atoms": "Si2–C5", "group": "CH₄, which leaves", "length_ang": 4.365, "bond_order": 0, "charge": -0.67}, {"atoms": "Si2–O1", "group": "OH", "length_ang": 1.628, "bond_order": 0.77, "charge": -0.94, "hydrogen_bonds_accepted": 0}, {"atoms": "Si2–O3", "group": "OH", "length_ang": 1.623, "bond_order": 0.78, "charge": -0.95, "hydrogen_bonds_accepted": 0}, {"atoms": "Si2–F4", "group": "F", "length_ang": 1.607, "bond_order": 0.62, "charge": -0.59, "hydrogen_bonds_accepted": 0}, {"atoms": "Si2–O9", "group": "OH", "length_ang": 1.625, "bond_order": 0.77, "charge": -0.94, "hydrogen_bonds_accepted": 0}], "imaginary_modes_counted_as_real_per_cm": ["23i"]}], "barrier": {"at_25_C_kJ_per_mol": {"ωB97M-V": 185.7, "PBE0-D3(BJ)": 178.1, "r²SCAN-D4": 163.1, "LC-ωPBE-D3(BJ)": 184.3, "CCSD(T)": 197.8, "ωB97M-V in C-PCM": 190.6}, "range_over_the_methods_kJ_per_mol": 34.7, "that_range_as_percent_of_ωB97M-V's_barrier": 19, "by_ωB97M-V_it_runs": "from the separate reactants to saddle 1", "its_parts_by_ωB97M-V_kJ_per_mol": {"energy_in_a_vacuum": 123.5, "the_continuum": 7.6, "zero_point_energy": 4.8, "thermal_enthalpy": -5.6, "minus_T_times_entropy": 55.4}, "the_same_rise_by_the_structures'_B3LYP-D4_kJ_per_mol": 196.1}, "rates": [{"celsius": 25, "barrier_by_ωB97M-V_kJ_per_mol": 185.7, "log10_of_the_rate_per_second_in_pure_water": {"ωB97M-V": -19.7, "PBE0-D3(BJ)": -18.4, "r²SCAN-D4": -15.8, "LC-ωPBE-D3(BJ)": -19.5, "CCSD(T)": -21.9, "ωB97M-V in C-PCM": -20.6}}, {"celsius": 80, "barrier_by_ωB97M-V_kJ_per_mol": 196.2, "log10_of_the_rate_per_second_in_pure_water": {"ωB97M-V": -16.2, "PBE0-D3(BJ)": -15.0, "r²SCAN-D4": -12.8, "LC-ωPBE-D3(BJ)": -15.9, "CCSD(T)": -17.9, "ωB97M-V in C-PCM": -16.9}}, {"celsius": 160, "barrier_by_ωB97M-V_kJ_per_mol": 211.5, "log10_of_the_rate_per_second_in_pure_water": {"ωB97M-V": -12.6, "PBE0-D3(BJ)": -11.6, "r²SCAN-D4": -9.8, "LC-ωPBE-D3(BJ)": -12.4, "CCSD(T)": -14.0, "ωB97M-V in C-PCM": -13.1}}], "another_path": {"mechanism": "associative: the centre takes a new group, and the bond breaks afterwards", "points": ["the reactants' complex", {"point": "saddle 2", "what": "Between the two ends of its descents, Si2–O6 forms, H15 moves from O6 to O7 and H18 moves from O7 to O9.", "unstable_mode_per_cm": "681i", "that_mode_mostly_changes": ["O9–H18", "O7–H18"], "free_energy_at_25_C_kJ_per_mol": {"ωB97M-V": 82.4, "PBE0-D3(BJ)": 75.1, "r²SCAN-D4": 65.2, "LC-ωPBE-D3(BJ)": 79.9, "CCSD(T)": 92.7, "ωB97M-V in C-PCM": 87.2}, "energy_without_thermal_terms_by_ωB97M-V_kJ_per_mol": 28.0, "note": "By ωB97M-V, with the thermal terms, it lies under a neighbouring minimum, and so is no barrier from that side.", "centre": "Si2", "centre's_charge": 1.82, "centre's_neighbours": [{"atoms": "Si2–C5", "group": "CH₃, which leaves", "length_ang": 1.876, "bond_order": 0.77, "charge": -0.92}, {"atoms": "Si2–O1", "group": "OH", "length_ang": 1.711, "bond_order": 0.65, "charge": -0.88, "hydrogen_bonds_accepted": 1, "angle_from_the_leaving_atom": 119}, {"atoms": "Si2–O3", "group": "OH", "length_ang": 1.704, "bond_order": 0.67, "charge": -0.88, "hydrogen_bonds_accepted": 1, "angle_from_the_leaving_atom": 123}, {"atoms": "Si2–F4", "group": "F", "length_ang": 1.747, "bond_order": 0.47, "charge": -0.67, "hydrogen_bonds_accepted": 0, "angle_from_the_leaving_atom": 92}, {"atoms": "Si2–O6", "group": "OH", "length_ang": 1.816, "bond_order": 0.5, "charge": -0.88, "hydrogen_bonds_accepted": 1, "angle_from_the_leaving_atom": 95}], "other_changing_bonds": [{"atoms": "O6–H15", "length_ang": 1.481, "bond_order": 0.22}, {"atoms": "O7–H15", "length_ang": 1.049, "bond_order": 0.62}, {"atoms": "O7–H18", "length_ang": 1.198, "bond_order": 0.43}, {"atoms": "O9–H18", "length_ang": 1.225, "bond_order": 0.41}]}, {"point": "intermediate 1", "what": "an adduct", "molecules": "SiCH₆O₃F⁻ + H₃O⁺ + 2 H₂O", "free_energy_at_25_C_kJ_per_mol": {"ωB97M-V": 82.8, "PBE0-D3(BJ)": 78.5, "r²SCAN-D4": 72.6, "LC-ωPBE-D3(BJ)": 80.4, "CCSD(T)": 91.6, "ωB97M-V in C-PCM": 91.8}, "energy_without_thermal_terms_by_ωB97M-V_kJ_per_mol": 26.2, "centre": "Si2", "centre's_charge": 1.82, "centre's_neighbours": [{"atoms": "Si2–C5", "group": "CH₃, which leaves", "length_ang": 1.876, "bond_order": 0.75, "charge": -0.93}, {"atoms": "Si2–O1", "group": "OH", "length_ang": 1.691, "bond_order": 0.71, "charge": -0.92, "hydrogen_bonds_accepted": 0, "angle_from_the_leaving_atom": 124}, {"atoms": "Si2–O3", "group": "OH", "length_ang": 1.727, "bond_order": 0.61, "charge": -0.85, "hydrogen_bonds_accepted": 1, "angle_from_the_leaving_atom": 118}, {"atoms": "Si2–F4", "group": "F", "length_ang": 1.785, "bond_order": 0.44, "charge": -0.68, "hydrogen_bonds_accepted": 0, "angle_from_the_leaving_atom": 90}, {"atoms": "Si2–O9", "group": "OH", "length_ang": 1.772, "bond_order": 0.54, "charge": -0.9, "hydrogen_bonds_accepted": 1, "angle_from_the_leaving_atom": 94}]}, {"point": "saddle 3", "what": "Between the two ends of its descents, Si2–C5 breaks, H19 moves from O8 to C5 and H20 moves from O6 to O8.", "unstable_mode_per_cm": "1271i", "that_mode_mostly_changes": ["O8–H19", "C5–H19"], "free_energy_at_25_C_kJ_per_mol": {"ωB97M-V": 186.7, "PBE0-D3(BJ)": 177.8, "r²SCAN-D4": 164.4, "LC-ωPBE-D3(BJ)": 183.9, "CCSD(T)": 198.8, "ωB97M-V in C-PCM": 190.7}, "energy_without_thermal_terms_by_ωB97M-V_kJ_per_mol": 137.2, "centre": "Si2", "centre's_charge": 1.89, "centre's_neighbours": [{"atoms": "Si2–C5", "group": "CH₄, which leaves", "length_ang": 2.061, "bond_order": 0.43, "charge": -0.89}, {"atoms": "Si2–O1", "group": "OH", "length_ang": 1.731, "bond_order": 0.58, "charge": -0.9, "hydrogen_bonds_accepted": 1, "angle_from_the_leaving_atom": 89}, {"atoms": "Si2–O3", "group": "OH", "length_ang": 1.673, "bond_order": 0.73, "charge": -0.91, "hydrogen_bonds_accepted": 0, "angle_from_the_leaving_atom": 116}, {"atoms": "Si2–F4", "group": "F", "length_ang": 1.707, "bond_order": 0.5, "charge": -0.65, "hydrogen_bonds_accepted": 0, "angle_from_the_leaving_atom": 85}, {"atoms": "Si2–O7", "group": "OH", "length_ang": 1.676, "bond_order": 0.7, "charge": -0.9, "hydrogen_bonds_accepted": 0, "angle_from_the_leaving_atom": 122}], "other_changing_bonds": [{"atoms": "C5–H19", "length_ang": 1.343, "bond_order": 0.44}, {"atoms": "O8–H19", "length_ang": 1.304, "bond_order": 0.34}]}, "the products' complex"], "barrier_at_25_C_kJ_per_mol": {"ωB97M-V": 186.7, "PBE0-D3(BJ)": 177.8, "r²SCAN-D4": 164.4, "LC-ωPBE-D3(BJ)": 183.9, "CCSD(T)": 198.8, "ωB97M-V in C-PCM": 190.7}}, "net_reaction": {"about": "That bond's reaction with the neutral reagent, between separate molecules in the continuum with no explicit water, each at 1 mol/L but for water, which is pure. Against eight measured equilibria, ωB97M-V's net reactions are 28 kJ/mol (109%) too favourable for the four in which HF replaces a borate's OH, and 6 (47%) off on average for the rest.", "smiles": "C[Si](O)(O)F + O >> C + O[Si](O)(O)F", "free_energy_at_25_C_kJ_per_mol": {"ωB97M-V": -93.9, "PBE0-D3(BJ)": -88.8, "r²SCAN-D4": -99.0, "LC-ωPBE-D3(BJ)": -89.0, "CCSD(T)": -96.0, "ωB97M-V in C-PCM": -102.4}, "energy_without_thermal_terms_by_ωB97M-V_kJ_per_mol": -82.8}, "other_saddles_or_held_points": {"about": "These are the structures' own B3LYP-D4 energies, with no thermal terms, above the reactants' complex. None is on the paths above.", "list": [{"between": ["the reactants' complex", "an adduct"], "is_a_saddle": true, "energy_kJ_per_mol": 48.2, "changing_bonds_ang": ["Si–O 2.27"]}, {"between": ["an adduct", "a side reaction's product"], "is_a_saddle": true, "energy_kJ_per_mol": 129.6, "changing_bonds_ang": ["Si–O 2.21", "O–H 1.03", "O–H 1.54"]}, {"between": ["the reactants' complex", "an adduct"], "is_a_saddle": true, "energy_kJ_per_mol": 130.2, "changing_bonds_ang": ["Si–O 2.24"]}]}, "starts_in_the_search": 8620, "series": ["Si–CH₃, with OH or F on the centre, in which what changes is the number of F groups on the centre", "Si(OH)₂F–CH₃ with each etchant"], "structures_ang": {"the separate cluster": ["C 1.199 0.832 0.061", "Si -0.300 -0.211 0.174", "O -0.021 -1.671 -0.510", "O -1.580 0.573 -0.477", "F -0.668 -0.489 1.735", "H 2.050 0.339 0.557", "H 1.465 1.008 -0.993", "H 1.029 1.806 0.545", "H -0.723 -2.337 -0.564", "H -2.451 0.149 -0.529"], "the reactants' complex": ["O 0.865 -0.690 0.917", "Si 0.580 0.846 1.415", "O -0.510 1.606 0.471", "F -0.085 0.610 2.881", "C 2.077 1.890 1.613", "O -0.683 -0.297 -2.874", "O 1.606 -1.020 -1.594", "O -2.316 -0.055 -0.674", "O -1.477 -2.211 0.745", "H -1.350 -0.225 -2.150", "H -1.238 1.071 0.060", "H 2.773 1.440 2.338", "H 1.806 2.898 1.968", "H 2.600 1.994 0.649", "H -1.021 -0.988 -3.463", "H 0.803 -0.755 -2.113", "H 2.303 -0.402 -1.865", "H 1.192 -0.819 -0.025", "H -2.182 -0.884 -0.145", "H -3.270 0.117 -0.686", "H -0.608 -1.780 0.911", "H -1.865 -2.344 1.623"], "saddle 1": ["O -1.989 2.193 0.113", "Si -0.939 0.896 0.191", "O 0.118 0.763 1.490", "F -2.052 -0.070 1.041", "C -1.223 -0.484 -1.329", "O 0.268 1.671 -0.775", "O 0.859 -1.690 -0.327", "O 0.814 -1.725 2.363", "O 2.561 0.229 -1.098", "H -2.840 2.047 0.550", "H 0.963 1.219 1.356", "H -1.992 0.293 -1.513", "H -1.809 -1.406 -1.208", "H -0.635 -0.486 -2.258", "H -0.038 2.062 -1.605", "H 3.227 0.534 -0.464", "H 0.886 -1.836 0.659", "H -0.181 -0.945 -0.628", "H 0.482 -0.801 2.261", "H 0.078 -2.223 2.750", "H 1.806 0.866 -1.012", "H 1.637 -1.107 -0.555"], "the products' complex": ["O 2.695 0.031 0.436", "Si 1.768 -1.282 0.697", "O 1.209 -1.946 -0.675", "F 2.733 -2.392 1.342", "C -2.476 -0.904 -0.255", "O 0.996 1.896 -0.592", "O -0.632 1.395 1.582", "O 0.399 -0.084 -2.437", "O 0.616 -1.026 1.814", "H 2.233 0.816 0.048", "H 0.875 -1.320 -1.377", "H -1.934 -1.856 -0.343", "H -3.379 -0.932 -0.881", "H -1.824 -0.084 -0.587", "H 0.345 1.902 0.149", "H -0.557 -0.137 -2.589", "H 1.197 2.824 -0.789", "H -1.582 1.296 1.406", "H -2.762 -0.741 0.795", "H 0.525 0.724 -1.887", "H -0.573 1.987 2.349", "H 0.128 -0.165 1.793"], "saddle 2": ["O 1.558 0.233 -0.207", "Si 0.147 0.370 -1.165", "O -1.281 0.888 -0.394", "F 0.510 2.061 -1.409", "C 0.248 0.009 -3.003", "O -0.313 -1.327 -0.711", "O -0.540 -1.926 1.730", "O -0.811 1.973 2.094", "O 0.873 -0.078 2.374", "H 2.108 1.029 -0.263", "H -1.861 0.151 -0.152", "H -0.718 0.266 -3.471", "H 1.019 0.623 -3.493", "H 0.447 -1.051 -3.225", "H -0.472 -1.759 0.697", "H 0.208 -2.001 -1.169", "H -0.127 -2.786 1.914", "H 0.160 -1.049 2.150", "H -1.634 1.950 2.607", "H -1.061 1.675 1.184", "H 0.247 0.703 2.439", "H 1.293 0.048 1.474"], "intermediate 1": ["O 2.474 -1.290 -1.715", "Si 1.352 -0.407 -0.810", "O 0.035 0.328 -1.650", "F 2.288 1.067 -1.180", "C 1.524 -0.075 1.028", "O -1.665 2.304 1.452", "O -2.153 0.503 -0.356", "O -1.907 -1.791 0.708", "O 0.387 -1.874 -0.569", "H 3.175 -0.730 -2.078", "H 0.272 1.198 -2.007", "H 1.169 0.942 1.264", "H 2.587 -0.112 1.319", "H 0.973 -0.791 1.655", "H -1.809 3.213 1.142", "H -0.720 2.262 1.674", "H -1.293 0.458 -0.932", "H -1.988 1.226 0.341", "H -2.165 -0.404 0.145", "H -1.757 -1.765 1.666", "H -0.995 -1.897 0.288", "H 0.215 -2.365 -1.386"], "saddle 3": ["O -1.185 -0.337 -1.132", "Si 0.433 -0.933 -1.287", "O -0.020 -2.066 -2.432", "F 2.033 -1.526 -1.249", "C 0.337 -1.563 0.673", "O -0.183 2.198 2.191", "O 1.021 0.577 -1.715", "O 1.617 0.693 1.040", "O -2.107 1.705 0.371", "H -1.879 -1.011 -1.132", "H 0.696 -2.651 -2.719", "H 1.169 -1.998 1.247", "H -0.494 -1.250 1.318", "H -0.052 -2.437 0.112", "H 1.800 1.140 0.191", "H -0.480 1.846 3.044", "H -2.257 2.447 -0.233", "H 0.325 1.236 -1.851", "H 0.972 -0.380 0.673", "H 0.950 1.285 1.524", "H -1.752 0.972 -0.198", "H -0.942 2.052 1.563"]}, "run_times": ["search by a learned potential (OrbMol-v2) plus a model of solvation, 2 runs (12 to 22 atoms): 287 to 1,453 s each on 16 vCPUs (AMD EPYC).", "convergence of saddles, with the descents to their ends, by B3LYP-D4 in C-PCM water, in PySCF, 8 runs (22 atoms): 33 to 647 s each on 8 vCPUs (AMD EPYC, Intel Xeon).", "relaxation of the lowest candidates by B3LYP-D4 in C-PCM water, in PySCF, 4 runs (22 atoms): 25 to 300 s each on 8 vCPUs (AMD EPYC).", "vibrations by B3LYP-D4 in C-PCM water, in PySCF, 6 runs (22 atoms): 283 to 540 s each on 16 vCPUs (AMD EPYC, Intel Xeon).", "search by a learned potential (OrbMol-v2) plus a model of solvation, 4 runs (3 to 10 atoms): 10 to 195 s each on 4 vCPUs (AMD EPYC).", "relaxation of the lowest candidates by B3LYP-D4 in C-PCM water, in PySCF, 5 runs (3 to 12 atoms): 17 to 133 s each on 4 vCPUs (AMD EPYC).", "vibrations by B3LYP-D4 in C-PCM water, in PySCF, 5 runs (3 to 12 atoms): 7 to 235 s each on 4 vCPUs (AMD EPYC, Intel Xeon).", "def2-TZVPD single points in PySCF, in four functionals in SMD water, and in ωB97M-V also in C-PCM and a vacuum, 11 runs (3 to 22 atoms): 18 to 413 s each on 4 vCPUs (AMD EPYC)."]}